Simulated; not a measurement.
{"formula": "Sc3RuPt2Ga3", "space_group": "P-62m", "property": "phonon-limited electrical resistivity", "method": {"name": "Harmonic phonons and their coupling to the electrons by linear response in r²SCAN, without spin–orbit coupling, and then the Boltzmann equation, whose result our own script scales to the converged plasma energy", "program": "dft", "known_error": "In our tests it gave 0.35 to 1.6 times the measured resistivities of 37 compounds, and typically 0.85 times."}, "notes": ["The mesh of phonons stands for a supercell 13 Å wide. The electrons' smearing of 0.4 eV, with which the phonons were calculated, can hide a weak charge-density wave. For the sums over the Fermi surface, the phonons and their coupling were interpolated onto a much denser mesh.", "The resistivity that is given without an axis is the inverse of the conductivity's mean over directions, the mean free path is a mean too, and the plasma energy a root mean square.", "Spin–orbit coupling is left out, which may matter with Pt.", "In our tests on 20 superconductors, λ in r²SCAN was typically 1.5 times the value inferred from experiment."], "values": {"resistivity_300K_microohm_cm": 56, "resistivity_by_axis_300K_microohm_cm": {"a": 50, "c": 78}, "resistivity_rise_300K_percent_per_K": 0.36, "resistivity_77K_microohm_cm": 9.5, "resistivity_of_8nm_wire_along_best_of_three_axes_300K_microohm_cm": 66, "current_weighted_mean_free_path_300K_nm": 4.2, "drude_lifetime_300K_fs": 8.6, "electronic_thermal_conductivity_by_wiedemann_franz_300K_W_per_m_K": 13, "plasma_energy_eV": 3.2, "plasma_energy_by_axis_eV": {"a": 3.5, "c": 2.5}, "root_mean_square_fermi_speed_1e6_m_per_s": 0.34, "states_of_both_spins_at_fermi_level_per_eV_per_atom": 0.55, "electron_phonon_coupling_lambda": 0.49, "transport_electron_phonon_coupling": 0.49, "phonon_energy_below_which_half_of_the_transport_coupling_lies_meV": 14, "phonon_energy_below_which_half_of_the_resistivity_at_77K_lies_meV": 12}, "structure": {"cell": {"a": 7.319, "c": 3.274}, "sites": [["Sc", "3f", 0.388, 0, 0], ["Ru", "1a", 0, 0, 0], ["Pt", "2d", "1/3", "2/3", 0.5], ["Ga", "3g", 0.7254, 0, 0.5]], "relaxed_in": "r²SCAN", "starting_structure": "a calculated one from the Open Quantum Materials Database"}, "ground_state": {"method": "r²SCAN", "program": "dft", "energy_above_hull_meV_per_atom": 0, "magnetic_order": "none"}, "notes_on_the_results": {"notes": ["In μΩ cm, the resistivity is 1207 times the transport coupling, λ_tr, over the square of the plasma energy in eV, times 0.96 for how fully 300 K excites the phonons, and times 1.01 for the rest: the current favours the states that scatter least, and the bands change within kT of the Fermi level. The rise with temperature and the value at 77 K are by Ziman's formula, which at 77 K lay 10 to 80% above the full Boltzmann equation in our tests.", "The wire is a square one along a, the best of three directions at right angles, whose walls scatter every electron diffusely. Wires in other directions may differ: in our two tests on cubic metals, they gave up to 7% more in NiAl, and about twice as much in ReO₃.", "The mean free path isn't scaled to the converged plasma energy, and its convergence with the mesh for the Fermi surface wasn't checked. With an eighth of the points on the mesh for the Fermi surface, the resistivity comes out within 1%, and changes by up to 2% along single directions, and the wire's differs by under 1%. The density of states on the mesh for the Fermi surface is 4% below the converged one, so λ is probably about as much too low. The figure that is given for the states at the Fermi level is the converged one, and not the mesh's. The phonons' own mesh wasn't refined."]}, "run_times": {"this_property": ["r²SCAN single point, 2 runs (9 atoms): 13 s (112 k-points) and 37 s (735 k-points) on 4 vCPUs (Intel Xeon).", "r²SCAN relaxation (9 atoms, 275 k-points, 3 steps): 23 s on 4 vCPUs (Intel Xeon).", "r²SCAN DFPT electron–phonon coupling with its ground state, Boltzmann resistivity and Eliashberg equations (9 atoms, 432 k-points, 16-point q-mesh, 5,488-point fine k- and q-mesh): 12 min on 60 vCPUs (Intel Xeon).", "Together these used 12 vCPU-hours."]}}